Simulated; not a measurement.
{"formula": "Sc7Ni3", "space_group": "P6_3mc", "property": "magnetic ground state among collinear orders", "method": {"name": "r²SCAN", "program": "dft", "known_error": "On metals with no moment on V to Ni or in an f shell in our tests, it told rightly whether a magnet has a net moment or is an antiferromagnet in 4 of 7, gave moments to 7 of 18 that have no magnetic order, and made weak magnets' moments several times too large. Its competing phases and elements may have used any of our builds. Put on one zero, their energies agreed within 0.13 meV per atom in nine of ten, but about one magnetic run in fifty ended in another state."}, "notes": ["The moments are spins alone, and a site's is that within a sphere whose radius is about 0.4 of its atom's shortest bond.", "A label such as Sc1 counts that element's sites, in the structure's order.", "The polarisation is averaged over about 0.1 eV.", "r²SCAN can give a metal moments that are too large, or that the real one lacks, and can choose the wrong order."], "caution": "Some of these results are doubtful; see the notes after them.", "values": {"magnetic_order": "ferromagnetic", "kind_of_order_is_decided_in_this_method": true, "net_moment_μB_per_formula_unit": 2.59, "magnetisation_T": 0.15, "site_moments_μB": {"Sc1": 0.27, "Sc2": 0.09, "Sc3": 0.18, "Ni": 0.04}, "spin_polarisation_at_fermi_level_percent": 27, "list_of_orders": [{"order": "parallel spins", "energy_meV_per_magnetic_atom": 0}, {"order": "spins opposed in all of the Sc1–Sc1 pairs at 5.92 Å (0.2 μB on only 1/4 of the Sc)", "energy_meV_per_magnetic_atom": 15.5}, {"order": "no moments", "energy_meV_per_magnetic_atom": 37}]}, "structure": {"cell": {"a": 8.977, "c": 5.715}, "sites": [["Sc", "2b", "1/3", "2/3", 0], ["Sc", "6c", 0.1268, 0.8732, 0.1901], ["Sc", "6c", 0.4608, 0.5392, 0.5064], ["Ni", "6c", 0.1902, 0.8098, 0.7655]], "relaxed_in": "r²SCAN", "starting_structure": "a calculated one from the Alexandria database"}, "ground_state": {"method": "r²SCAN", "program": "dft", "energy_above_hull_meV_per_atom": 44}, "notes_on_the_results": {"notes": ["By their coarse meshes of k-points, the list's energies can be several meV off.", "This is the lowest state found from seven collinear starts. The list's distances and energies, per magnetic atom, are from rougher runs with fewer k-points, on the structure relaxed from parallel spins. With the two compared states relaxed and with the full k-points, the best other state lies 14.5 meV per magnetic atom higher. The atoms that count as magnetic here are 4/7 of the Sc."]}}